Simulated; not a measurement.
{"formula": "BaTiO3", "space_group": "Amm2", "property": "surface energy and band edges", "of": {"face": "(0 1 1)", "terminations": ["2 O, with Ti at 0.13 Å beneath it as cut", "Ba, with O at 0.11 Å beneath it as cut"]}, "method": {"name": "r²SCAN on a slab", "program": "dft"}, "notes": ["Those differ slightly, which adds to the error of any difference between the runs, and can by itself fail a check.", "The cut breaks 24.9 Ba–O (2.77 to 2.86 Å) and 6.2 Ti–O (2.21 Å) bonds per nm², for the two new faces together.", "The slab's two sides differ, so its energy and stress are their means, and any pair of numbers is in the order of the terminations.", "The slab is bare and stoichiometric. A learned potential (PET-OMat) chose its cut.", "The remaining notes are on the crystal's structure and ground state.", "The gap in r²SCAN is typically 20 to 30% too narrow, by our tests."], "caution": "Some of these results are doubtful; see the notes after them.", "structure": {"cell": {"a": 3.963, "b": 5.716, "c": 5.749}, "sites": [["Ba", "2a", 0, 0, 0], ["Ti", "2b", 0.5, 0, 0.4844], ["O", "2a", 0, 0, 0.5181], ["O", "4e", 0.5, 0.243, 0.2713]], "relaxed_in": "r²SCAN", "starting_structure": "a measured one from the Crystallography Open Database", "slab": {"atoms": 30, "thickness_A": 24.3, "surface_cell": {"a": 3.96, "b": 4.05, "gamma": 90.0}}}, "values": {"mean_surface_energy_J_per_m2": null, "ionisation_energy_eV": null, "electron_affinity_eV": null}, "ground_state": {"method": "r²SCAN", "program": "dft", "energy_above_hull_meV_per_atom": 0, "magnetic_order": "none"}, "notes_on_the_results": {"notes": ["As cut, the slab has an electric field inside, from a polar cut or from charge that passes between its sides, and it wasn't relaxed. Another termination of this face needn't have one. Such a field tilts a slab's levels, and makes its energy depend on its thickness. So its figures are unreliable, and none is given as a value."], "on_the_method": {"known_error": "None applies, since it gives no value."}}, "run_times": {"this_property": ["The learned potential PET-OMat, first guess at the structure, which DFT may not use (5 atoms): 9 s on 4 vCPUs (AMD EPYC).", "The learned potential PET-OMat, screening and relaxations of candidate slabs, 4 runs (at most 128 atoms): from 31 s (1 face) to 2.4 min (12 faces) on 16 vCPUs, summing to 4.2 min.", "r²SCAN single point, 14 runs: from 4 s (5 atoms, 175 k-points) to 68 s (35 atoms, 24 k-points, cell with vacuum) on 4 vCPUs (AMD EPYC), summing to 5.5 min.", "r²SCAN single point, 5 runs: from 19 s (40 atoms, 15 k-points, cell with vacuum) to 4.5 min (90 atoms, 42 k-points, cell with vacuum) on 16 vCPUs (AMD EPYC), summing to 7.0 min.", "r²SCAN relaxation in a fixed cell, 6 runs (cell with vacuum): from 14 s (20 atoms, 16 k-points, 6 steps) to 41 s (60 atoms, 8 k-points, 7 steps) on 16 vCPUs (AMD EPYC), summing to 2.3 min.", "r²SCAN single point with band energies, 3 runs (cell with vacuum): from 26 s (30 atoms, 25 k-points, bands at 34 k-points) to 81 s (60 atoms, 15 k-points, bands at 35 k-points) on 16 vCPUs (AMD EPYC), summing to 2.8 min.", "r²SCAN single point with band energies, 2 runs (5 atoms, bands at 1 k-point): 4 s (108 k-points) and 5 s (128 k-points) on 4 vCPUs (AMD EPYC).", "HSE06 single point with band energies (5 atoms, 128 k-points, bands at 1 k-point): 9 s on 16 vCPUs (AMD EPYC).", "HSE06 single point, 3 runs (cell with vacuum): from 46 s (20 atoms, 9 k-points) to 3.9 min (40 atoms, 6 k-points) on 16 vCPUs (AMD EPYC), summing to 8.0 min.", "r²SCAN single point, 2 runs (30 atoms, cell with vacuum): 32 s (30 k-points) and 1.9 min (196 k-points) on 16 vCPUs (AMD EPYC).", "Together these used 7.5 vCPU-hours.", "These runs were for 5 cuts of its faces together."]}}